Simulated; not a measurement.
{"formula": "C4S6", "space_group": "P2_1/c", "property": "Bader charges", "method": {"name": "r²SCAN+rVV10, with Bader's analysis of the density", "program": "our DFT code", "known_error": "In our tests on over 100 crystals, our DFT code's and VASP's mean charges of an element differed by 0.01 e in the median, and by about 0.3 e at most, in perchlorates, where our DFT code's match a calculation with all the electrons."}, "notes": ["Sites are numbered by element in the order of the structure's list, and are given only where an element's atoms differ by 0.05 e or more.", "A Bader charge is not an oxidation state: in a salt it's usually smaller, and in an alloy it also counts how the atoms share the space.", "Our own script averages the atoms' charges, and gives any maximum of the density on a bond between two like atoms of a non-metal or metalloid to those atoms.", "The remaining notes are on the crystal's structure and ground state.", "A real form can lie above another if it is made at high pressure or temperature. DFT can also misrank two forms, as r²SCAN puts rutile above anatase, and hcp Co above bcc."], "caution": "The crystal's structure or ground state is in some doubt; see the notes after the results.", "structure": {"cell": {"a": 5.746, "b": 6.675, "c": 10.449, "beta": 108.72}, "sites": [["C", "4e", 0.0745, 0.0068, 0.4607], ["C", "4e", 0.2141, 0.6883, 0.6035], ["S", "4e", 0.0282, 0.2098, 0.3531], ["S", "4e", 0.2892, 0.6811, 0.9784], ["S", "4e", 0.3657, 0.0119, 0.179]], "relaxed_in": "r²SCAN+rVV10", "starting_structure": "a measured one from the Crystallography Open Database"}, "values": {"mean_charges_e": {"C": -0.51, "S": 0.34}, "charges_of_unlike_sites_e": {"C1": -0.35, "C2": -0.68, "S1": 0.43, "S2": 0.42, "S3": 0.17}, "mean_basin_volumes_Å3": {"C": 10.7, "S": 24.5}}, "ground_state": {"method": "r²SCAN+rVV10", "program": "our DFT code", "energy_above_hull_meV_per_atom": 315, "magnetic_order": "none"}, "notes_on_the_results": {"notes": ["The remaining notes are on the crystal's structure and ground state.", "Another structure of this formula, one from the Materials Project in space group P2_1/c too, made of separate C₄S₆ molecules whose atoms are bonded differently, lies 35 meV per atom below the crystal.", "In our tests on crystals of molecules, so narrow a gap in r²SCAN+rVV10 was typically 25 to 40% narrower than HSE06's, which may itself be too narrow."]}, "run_times": {"this_property": ["Our DFT code, r²SCAN+rVV10 single point with Bader charges (20 atoms, 108 k-points): 17 s on 16 vCPUs (Intel Xeon)."]}}